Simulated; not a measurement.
{"formula": "Th2Fe17H3", "space_group": "R-3m", "property": "magnetic ground state among collinear orders", "method": {"name": "r²SCAN", "program": "dft", "known_error": "On metals of V to Ni other than oxides and halides in our tests, it told rightly whether a magnet has a net moment or is an antiferromagnet in 82 of 96, made strong magnets' net moments 14% too large on average, and gave moments to 13 of 22 that have no magnetic order. Its competing phases and elements may have used any of our builds. Put on one zero, their energies agreed within 0.13 meV per atom in nine of ten, but about one magnetic run in fifty ended in another state."}, "notes": ["The moments are spins alone, and a site's is that within a sphere whose radius is about 0.4 of its atom's shortest bond.", "A label such as Fe1 counts that element's sites, in the structure's order.", "The values with spin–orbit coupling rest on a further run, with no atom moved and the spins started along c. All the others leave it out.", "Moments that are too large can reverse the polarisation's sign, as they do in iron.", "In our tests r²SCAN made most magnetic metals' net moments too large, a few by over half. A weak moment can be several times too large, and even a large one may not be real.", "r²SCAN puts the magnetic metals Cr, Fe and Co too low in energy beside many of their compounds, so this crystal's energy above the hull may be too high."], "caution": "Some of these results are doubtful; see the notes after them.", "values": {"magnetic_order": "ferromagnetic", "kind_of_order_is_decided_in_this_method": true, "net_moment_μB_per_formula_unit": 41.69, "magnetisation_T": 1.78, "site_moments_μB": {"Th": -0.29, "Fe1": 2.91, "Fe2": 2.71, "Fe3": 2.56, "Fe4": 2.6}, "spin_polarisation_at_fermi_level_percent": -41, "with_spin_orbit": {"sizes_of_spin_moments_μB": {"Th": 0.28, "Fe": {"from": 2.54, "to": 2.9}}, "net_spin_moment_μB_per_formula_unit": 41.44}, "without_it_on_the_same_k_points": {"sizes_of_spin_moments_μB": {"Th": 0.3, "Fe": {"from": 2.54, "to": 2.89}}, "net_spin_moment_μB_per_formula_unit": 41.33}, "list_of_orders": [{"order": "parallel spins", "energy_meV_per_magnetic_atom": 0}, {"order": "spins opposed in none of the Fe1–Fe1 pairs at 2.40 Å, none of the Fe2–Fe3 pairs at 2.45 Å, none of the Fe2–Fe4 pairs at 2.50 Å and all of the Fe1–Fe2 pairs at 2.66 Å", "energy_meV_per_magnetic_atom": 145}, {"order": "spins opposed in all of the Fe1–Fe1 pairs at 2.40 Å, half of the Fe2–Fe3 pairs at 2.45 Å, none of the Fe2–Fe4 pairs at 2.50 Å and none of the Fe1–Fe2 pairs at 2.66 Å", "energy_meV_per_magnetic_atom": 202}]}, "structure": {"cell": {"a": 8.692, "c": 12.502}, "sites": [["Th", "6c", 0, 0, 0.3417], ["Fe", "6c", 0, 0, 0.0959], ["Fe", "9d", 0.5, 0, 0.5], ["Fe", "18f", 0.2811, 0, 0], ["Fe", "18h", 0.165, 0.835, 0.1744], ["H", "9e", 0.5, 0, 0]], "relaxed_in": "r²SCAN", "starting_structure": "a calculated one from the Materials Project"}, "ground_state": {"method": "r²SCAN", "program": "dft", "energy_above_hull_meV_per_atom": 77}, "notes_on_the_results": {"notes": ["By their coarse meshes of k-points, the list's energies can be several meV off.", "The polarisation is averaged over about 0.1 eV, and is negative since it favours the minority spin.", "The opposed moments on Th are too small to count in the order's name, and over 0.5 μB they would make it ferrimagnetic.", "This is the lowest state found from 13 collinear starts. The list's distances and energies, per Fe, are from rougher runs with fewer k-points, on the structure relaxed from parallel spins. With the two compared states relaxed and with the full k-points, the best other state lies 141 meV per Fe higher. The list leaves out further states, from +249 up."]}}